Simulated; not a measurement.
{"formula": "AgBiTe2", "space_group": "R-3m", "property": "electron–phonon coupling and superconductivity", "method": {"name": "An attempt at harmonic phonons and their coupling to the electrons by linear response in r²SCAN, without spin–orbit coupling", "program": "dft", "known_error": "In our tests on 39 superconductors it gave 0.3 to 5.5 times the measured transition temperature, and typically 1.3 times, on 20 its λ was typically 1.5 times the value inferred from experiment, and a few metals that hardly superconduct, or don't, got transitions of up to 12 K."}, "notes": ["The run wasn't on the structure given, but on the one to which it relaxes again in r²SCAN without dispersion forces.", "The remaining notes are on the crystal's structure and ground state.", "r²SCAN+rVV10 puts Cu's and Ag's filled d levels too high, so such a compound's gap is typically 0.6 to 1.1 eV too narrow, and can close."], "caution": "The crystal's structure or ground state is in some doubt; see the notes after the results.", "structure": {"cell": {"a": 4.382, "c": 20.952}, "sites": [["Ag", "3a", 0, 0, 0], ["Bi", "3b", 0, 0, 0.5], ["Te", "6c", 0, 0, 0.2559]], "relaxed_in": "r²SCAN+rVV10", "starting_structure": "a calculated one from the Materials Project"}, "values": {"electron_phonon_coupling_lambda": null, "superconducting_temperature_K": null}, "ground_state": {"method": "r²SCAN+rVV10", "program": "dft", "energy_above_hull_meV_per_atom": 13, "magnetic_order": "none"}, "notes_on_the_results": {"notes": ["No value is given. On its mesh of k-points, and without spin–orbit coupling, r²SCAN gives it a gap of about 0.1 eV, so the linear response wasn't started. The crystal may be a semiconductor, or a semimetal whose small pockets that mesh misses.", "The remaining notes are on the crystal's structure and ground state.", "Learned potentials relaxed some other structures of this formula and put them higher, and DFT didn't calculate them, so one may still be lower."]}, "run_times": {"this_property": ["r²SCAN single point, 2 runs (4 atoms): 3 s (108 k-points) and 7 s (392 k-points) on 4 vCPUs.", "r²SCAN relaxation (4 atoms, 196 k-points, 5 steps): 22 s on 4 vCPUs (AMD EPYC 7R43).", "Together these used 2.1 vCPU-minutes."]}}